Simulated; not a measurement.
{"material": "ZrZn₂ on AlGaN₂(0001)", "family": "contacts to nitride semiconductors", "design": {"semiconductor": "AlGaN2", "face": "(0001)", "contact": "ZrZn2"}, "name": "ZrZn₂ on AlGaN₂(0001)", "semiconductor": "AlGaN2", "semiconductor_face": "(0001)", "contact": "ZrZn2", "contact_structure": "relaxed from COD 1540924", "contact_space_group": "Fd-3m", "spin": "none, so any magnetic order is left out", "terminating_element": null, "segregated_element": null, "method": "Periodic cells of alternating semiconductor and contact, each with two interfaces and its own orientation of the contact, which takes the strain. The learned potential PET-MAD chose each cell's endings and arrangement. Our DFT code then relaxed all but the semiconductor's middle in r²SCAN (PAW, 480 eV). A barrier joins r²SCAN's Fermi level to the bulk's HSE06 band edges through the electrostatic potential in that middle, with spin–orbit coupling in the valence edge. It is the named face's, and the interface energy is the mean of that face's and the opposite one's. The interface energy is against the bulk semiconductor and the strained contact, whose strain energy is the learned potential's, at the chemical potentials given, which are in the middle of any range that is left free, and against the pure element for any added atoms. That with no reservoir has each cell at the potentials that favour it least, of those that the two crystals allow with the difference between the two mixed elements held as given. A relaxation has settled once its forces are under 0.12 eV/Å and the next step promises under 0.03 eV, or once they are under 0.35 eV/Å and two steps have gained under 0.03 eV.", "check_against_measurements": {"summary": "This method failed its comparison with measurements on such contacts. Against published electron barriers of 13 contacts on GaN and AlN, it was 1.16 eV off (root mean square), though studies of n-type and p-type layers differ by more than that among themselves. Within one study, the difference between two contacts was 1.00 eV off, which is worse than the 0.42 eV of predicting none. AlGaN₂, BN, most compounds and interface energies are unchecked. That comparison came before the search was made to favour stoichiometric faces, and a rerun of most of its cases was still worse than predicting none. The calculated gaps of GaN and AlN are 3.15 and 5.61 eV, against a measured 3.43 (Liu et al., MRS Proceedings) and 6.02 (Physical Review B 82, 075208, 2010). So these values are this method's, and aren't known to be a real contact's.", "properties": {}}, "notes": ["across this face the ordered alloy is a stack of pure planes, and each face is tried with only three of its four endings, so which parent compound's layer the contact meets, and a surplus of up to a plane, needn't be a preference", "on this polar face the barrier is rough, as the potential's slope in the semiconductor's middle is followed in a straight line to the face", "every interface is clean and at 0 K; the search lets the outer 3 to 4 Å of each crystal mix, which for a reactive metal can take up most or all of the contact, as that may be only 11 Å thick", "the search is short and can miss the lowest arrangement, and the barriers have no image lowering or band bending", "the k-mesh is shifted to leave out the zone's centre, so states at a band's very edge aren't sampled; a negative barrier means that the Fermi level lies in the band, and its size is rough", "VASP supplied the band edges' small steps from the k-mesh to the true extrema, and the spin–orbit shift", "the two mixed elements' chemical potentials differ as the energies of formation of AlN and GaN do, or as nearly as the contact allows", "in choosing the cells, any more or less N than a stoichiometric face has was priced at whichever end of the semiconductor's range of chemical potentials favours it least", "AlGaN₂ is an ordered crystal, which stands for the alloy with equal parts", "the search could add or remove outer atoms, so the element that meets the contact needn't be the one that usually ends this face"], "caution": "Some of these results are doubtful; see the notes after them.", "electron_barrier_eV": 1.46, "hole_barrier_eV": 2.73, "hse06_band_gap_eV": 4.18, "interface_energy_J_per_m2": -0.71, "interface_energy_with_no_reservoir_J_per_m2": 0.49, "values_are": "means over the cells", "cells_without_a_result": 0, "barrier_standard_error_eV": 0.27, "barrier_standard_error_is": "from the 0.27 eV by which such a contact's cells usually scatter", "chemical_potentials_against_the_elements_eV": {"Al": -2.6, "Ga": -0.65, "N": -0.65, "Zr": -0.5, "Zn": -0.25}, "cells": [{"contact_face": "(111)", "contact_strains_percent": [5.0, 5.0], "area_angstrom2": 25.7, "formula": "Al12Ga11N27Zn13Zr9", "electron_barrier_eV": 1.46, "hole_barrier_eV": 2.73, "interface_energy_J_per_m2": -0.71, "rough_electron_barrier_at_the_opposite_face_eV": -0.16, "k_mesh": [6, 6, 1], "largest_force_eV_per_angstrom": 0.115, "relaxation_settled": true, "thickest_mixed_layer_angstrom": 0.7, "contact_atoms": 22, "contact_atoms_over_3.6_angstrom_from_the_semiconductors": 12, "structure_from_the_learned_potential": {"lattice_angstrom": [[0.0, 5.448, 0.0], [-4.718, -2.724, 0.0], [-1.505, 0.951, 35.945]], "species": ["Zn", "Zn", "Zn", "Zn", "Zr", "Zr", "N", "N", "N", "Zr", "Ga", "Ga", "N", "N", "N", "Al", "Al", "Al", "N", "N", "N", "Ga", "Ga", "Ga", "N", "N", "N", "Al", "Al", "Al", "N", "N", "N", "Ga", "Ga", "Ga", "N", "N", "N", "Al", "Al", "Al", "N", "N", "N", "Ga", "Ga", "Ga", "N", "N", "N", "Al", "Al", "Al", "N", "N", "N", "Zr", "Zn", "Zr", "Zn", "Zn", "Zn", "Zr", "Zn", "Zr", "Zn", "Zn", "Zn", "Zr", "Zn", "Zr"], "cartesian_positions_angstrom": [[-3.222, 0.845, -14.795], [-0.88, 2.264, -14.794], [-0.825, 4.959, -14.781], [-1.639, 0.873, -12.854], [-3.196, 3.588, -12.752], [-0.046, 3.611, -12.361], [-4.708, 2.535, -10.766], [-1.709, 2.821, -10.759], [-3.201, -0.011, -10.65], [-0.124, 1.708, -9.965], [-3.148, 1.789, -9.92], [-1.648, -0.904, -9.92], [-1.571, -0.898, -7.967], [-3.135, 1.816, -7.966], [-0.009, 1.807, -7.864], [-3.144, 0.001, -7.308], [-1.581, 2.732, -7.294], [0.003, 5.433, -7.292], [-3.139, 0.006, -5.448], [0.0, -0.01, -5.439], [-1.582, 2.732, -5.441], [-4.718, -0.906, -4.752], [-1.575, 4.543, -4.734], [-3.145, 1.816, -4.734], [-4.718, -0.908, -2.798], [-1.573, 4.54, -2.798], [-3.145, 1.816, -2.798], [-3.145, 0.0, -2.226], [0.0, 0.0, -2.226], [-1.573, 2.724, -2.226], [-3.145, 0.0, -0.334], [0.0, 0.0, -0.334], [-1.573, 2.724, -0.334], [-4.718, -0.908, 0.334], [-1.573, 4.54, 0.334], [-3.145, 1.816, 0.334], [-4.718, -0.908, 2.3], [-1.573, 4.54, 2.3], [-3.145, 1.816, 2.3], [-3.145, 0.0, 2.872], [0.0, 0.0, 2.872], [-1.573, 2.724, 2.872], [-3.151, -0.0, 4.773], [0.001, 0.006, 4.773], [-1.57, 2.72, 4.773], [-4.718, -0.907, 5.436], [-1.573, 4.541, 5.405], [-3.146, 1.817, 5.414], [-1.573, -0.909, 7.366], [-3.145, 1.816, 7.384], [-0.001, 1.816, 7.457], [-0.006, 5.416, 7.946], [-1.599, 2.744, 7.948], [-3.115, 0.012, 7.946], [-0.054, 5.362, 9.845], [-3.045, -0.001, 9.844], [-1.623, 2.811, 9.848], [0.0, 1.817, 10.584], [-3.148, 1.817, 10.753], [-1.574, -0.905, 10.954], [-3.89, 3.162, 13.117], [-1.616, 1.79, 13.119], [-3.941, 0.509, 13.117], [-1.574, -0.903, 14.488], [-4.72, -0.902, 15.096], [-3.146, 1.821, 15.633], [-0.786, 0.464, 17.126], [-0.785, 3.183, 17.129], [-3.148, -0.902, 17.127], [-3.146, 1.824, 18.648], [-1.576, 4.552, 19.144], [-4.724, -0.897, 19.783]]}, "structure_relaxed_in_r2scan": {"lattice_angstrom": [[0.0, 5.448, 0.0], [-4.718, -2.724, 0.0], [-1.569, 0.903, 35.893]], "species": ["Zn", "Zn", "Zn", "Zn", "Zr", "Zr", "N", "N", "N", "Zr", "Ga", "Ga", "N", "N", "N", "Al", "Al", "Al", "N", "N", "N", "Ga", "Ga", "Ga", "N", "N", "N", "Al", "Al", "Al", "N", "N", "N", "Ga", "Ga", "Ga", "N", "N", "N", "Al", "Al", "Al", "N", "N", "N", "Ga", "Ga", "Ga", "N", "N", "N", "Al", "Al", "Al", "N", "N", "N", "Zr", "Zn", "Zr", "Zn", "Zn", "Zn", "Zr", "Zn", "Zr", "Zn", "Zn", "Zn", "Zr", "Zn", "Zr"], "cartesian_positions_angstrom": [[-3.176, 0.888, -14.779], [-0.836, 2.258, -14.809], [-0.804, 4.984, -14.778], [-1.603, 0.886, -12.83], [-3.143, 3.589, -12.611], [-0.028, 3.638, -12.378], [-4.691, 2.507, -10.704], [-1.743, 2.858, -10.757], [-3.202, -0.02, -10.652], [-0.148, 1.713, -10.026], [-3.131, 1.774, -9.917], [-1.642, -0.89, -9.92], [-1.578, -0.902, -7.929], [-3.138, 1.81, -7.925], [-0.012, 1.81, -7.864], [-3.15, -0.003, -7.318], [-1.582, 2.73, -7.305], [-0.001, 5.435, -7.309], [-3.143, 0.001, -5.43], [-0.0, -0.008, -5.426], [-1.579, 2.728, -5.424], [-4.719, -0.909, -4.76], [-1.576, 4.541, -4.748], [-3.146, 1.813, -4.748], [-4.718, -0.908, -2.798], [-1.573, 4.54, -2.798], [-3.145, 1.816, -2.798], [-3.145, 0.0, -2.226], [0.0, 0.0, -2.226], [-1.573, 2.724, -2.226], [-3.145, 0.0, -0.334], [0.0, 0.0, -0.334], [-1.573, 2.724, -0.334], [-4.718, -0.908, 0.334], [-1.573, 4.54, 0.334], [-3.145, 1.816, 0.334], [-4.718, -0.908, 2.3], [-1.573, 4.54, 2.3], [-3.145, 1.816, 2.3], [-3.145, 0.0, 2.872], [0.0, 0.0, 2.872], [-1.573, 2.724, 2.872], [-3.151, 0.0, 4.76], [0.002, 0.006, 4.76], [-1.569, 2.72, 4.76], [-4.718, -0.907, 5.449], [-1.572, 4.541, 5.417], [-3.145, 1.817, 5.428], [-1.572, -0.906, 7.356], [-3.146, 1.818, 7.381], [0.0, 1.819, 7.429], [-0.005, 5.422, 7.97], [-1.595, 2.745, 7.969], [-3.117, 0.012, 7.968], [-0.05, 5.386, 9.842], [-3.061, -0.007, 9.839], [-1.605, 2.806, 9.841], [0.0, 1.822, 10.62], [-3.147, 1.818, 10.809], [-1.573, -0.904, 10.961], [-3.855, 3.157, 13.116], [-1.621, 1.759, 13.115], [-3.943, 0.524, 13.121], [-1.564, -0.911, 14.475], [-4.716, -0.913, 15.088], [-3.123, 1.831, 15.632], [-0.791, 0.444, 17.113], [-0.79, 3.161, 17.122], [-3.157, -0.924, 17.117], [-3.185, 1.772, 18.633], [-1.586, 4.533, 19.118], [-4.73, -0.929, 19.808]]}}], "notes_on_the_results": {"notes": ["in cell 1 the two interfaces together hold much more N than the semiconductor's formula gives, as the search could add and remove atoms; a real contact with less N to draw on could have another barrier", "a negative interface energy may mean that the two crystals gain by reacting, or may come from where a free chemical potential was put in its range. The barrier is that of the arrangements found, and another search could give a different one", "the search could add or remove atoms at the chemical potentials given, as if from a reservoir, and the interface energy includes what that gained; had the two crystals been their only source, with pure elements left over or the alloy's proportions shifted, the same cells would give 0.49 J/m², or less if those elements reacted in turn"]}, "run_times": ["structure search with the learned potential PET-MAD (72 atoms): 402 s on 16 vCPUs (AMD EPYC).", "r²SCAN relaxation in our DFT code (72 atoms): 283 s on 16 vCPUs (Intel Xeon).", "r²SCAN single point in our DFT code (72 atoms): 385 s on 16 vCPUs (Intel Xeon)."]}